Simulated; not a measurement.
{"formula": "Fe4Pd5Ag", "space_group": "P4/mmm", "property": "plasma frequency and Fermi velocity", "method": {"name": "r²SCAN", "program": "The DFT code and BoltzTraP2 26.3.1", "known_error": "In our tests on 28 metals, its plasma frequencies missed the measured ones by 13% in the median and were mostly too high, most of all in the magnets Fe and FeSn, at 1.7 and 2.6 times the measured."}, "notes": ["BoltzTraP2 interpolated the bands from 972 irreducible k-points. The sums over the Fermi surface are at 300 K, without spin–orbit coupling. The plasma frequency is Drude's, unscreened. All electrons are taken to have one mean free path λ, which isn't calculated. Correlations that make electrons heavier are left out.", "These are the figures of the magnetic order that is given, and can change much with that order.", "The remaining notes are on the crystal's structure and ground state.", "r²SCAN puts the magnetic metals Cr, Fe and Co too low in energy beside many of their compounds, so one that has been made can seem unstable, most of all where that element is among its competing phases.", "r²SCAN can give a metal moments that are too large, or that the real one lacks, and can choose the wrong order."], "caution": "The crystal's structure or ground state is in some doubt; see the notes after the results.", "structure": {"cell": {"a": 2.742, "c": 18.876}, "sites": [["Fe", "2g", 0, 0, 0.0976], ["Fe", "2g", 0, 0, 0.293], ["Pd", "1c", 0.5, 0.5, 0], ["Pd", "2h", 0.5, 0.5, 0.1952], ["Pd", "2h", 0.5, 0.5, 0.3872], ["Ag", "1b", 0, 0, 0.5]], "relaxed_in": "r²SCAN", "starting_structure": "a calculated one from the Alexandria database"}, "values": {"plasma_frequency_eV": 6.31, "rms_fermi_velocity_1e5_m_per_s": 5.7, "resistivity_times_mean_free_path_1e-16_ohm_m2": 8.91, "lowest_plasma_frequency_eV": 5.8, "highest_plasma_frequency_eV": 6.56, "resistivity_times_mean_free_path_along_best_axis_1e-16_ohm_m2": 7.5, "resistivity_times_mean_free_path_along_worst_axis_1e-16_ohm_m2": 14.3, "spin_polarisation_of_current_percent": 49}, "ground_state": {"method": "r²SCAN", "program": "dft", "energy_above_hull_meV_per_atom": 14, "magnetic_order": "ferromagnetic", "kind_of_order_is_decided_in_this_method": false}, "notes_on_the_results": {"notes": ["The plasma frequency is 6.56 eV in the ab plane and 5.80 along c, with a root mean square of 6.31.", "The resistivity times λ is 7.50 × 10⁻¹⁶ Ω m² in the ab plane and 14.3 along c, with a harmonic mean of 8.91.", "The mean plasma frequency is 5.44 eV for the majority spin and 3.20 eV for the minority spin, which add in squares. In these sums the two spins have 0.12 and 0.55 states per eV and atom, with root-mean-square velocities of 11.7 and 3.19 × 10⁵ m/s. With one relaxation time, the current's spin polarisation is 49%, in favour of the majority spin.", "The remaining notes are on the crystal's structure and ground state.", "The magnetic order is undecided, since the lowest states are too close to rank with confidence."]}, "run_times": {"this_property": ["r²SCAN single point with band energies, 10 runs (10 atoms, 676 k-points, spin-polarised): from 17 s (bands at 77 k-points) to 40 s (bands at 320 k-points) on 16 vCPUs (AMD EPYC), summing to 4.7 min.", "BoltzTraP2, band interpolation and Boltzmann transport, 4 runs (10 atoms, 26 bands): from 30 s (77 irreducible k-points) to 46 s (972 irreducible k-points) on 4 vCPUs (AMD EPYC), summing to 2.5 min.", "Together these used 85 vCPU-minutes."]}}